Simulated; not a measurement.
{"formula": "GeS2", "space_group": "P2_1/c", "property": "relaxed structure and ground state", "method": {"name": "PBE", "program": "VASP 6.6.1", "in_general": "The crystal is relaxed with density functional theory in VASP, a plane-wave PAW code, using PBE, a GGA functional, with spin. DFT starts from a learned potential's guess (PET-MAD or PET-OMat) where that lies near the starting structure, and from the starting structure too where the guess goes far. A few collinear magnetic orders are tried wherever a moment survives, and the relaxation keeps the starting symmetry unless such an order lowers it. All this is at 0 K, for perfectly ordered crystals, without zero-point energy, spin–orbit coupling, a Hubbard U or long-range dispersion forces. VASP gives the energies, forces and stresses, and our own optimiser moves the atoms and the cell, with the stress corrected for the finite cutoff."}, "caution": "Some of these results are doubtful; see the notes after them.", "structure": {"cell": {"a": 6.882, "b": 16.602, "c": 13.352, "beta": 91.58}, "sites": [["Ge", "4e", 0.172, 0.1553, 0.2775], ["Ge", "4e", 0.1493, 0.6909, 0.7791], ["Ge", "4e", 0.3513, 0.1553, 0.7211], ["Ge", "4e", 0.3268, 0.5029, 0.7188], ["S", "4e", 0.0967, 0.1731, 0.6145], ["S", "4e", 0.1465, 0.6838, 0.2157], ["S", "4e", 0.1481, 0.6042, 0.6502], ["S", "4e", 0.2237, 0.0425, 0.3677], ["S", "4e", 0.274, 0.1097, 0.1284], ["S", "4e", 0.3516, 0.2443, 0.8474], ["S", "4e", 0.3545, 0.0312, 0.7882], ["S", "4e", 0.403, 0.6713, 0.8857]], "relaxed_in": "PBE", "starting_structure": "a measured one from the Crystallography Open Database", "before_relaxation": {"space_group": "P2_1/c", "cell": {"a": 6.72, "b": 16.101, "c": 11.436, "beta": 90.88}, "sites": [["Ge", "4e", 0.157, 0.1531, 0.2787], ["Ge", "4e", 0.1734, 0.6927, 0.7777], ["Ge", "4e", 0.3286, 0.1514, 0.7202], ["Ge", "4e", 0.3396, 0.5026, 0.7057], ["S", "4e", 0.0728, 0.1681, 0.6], ["S", "4e", 0.1687, 0.6773, 0.2141], ["S", "4e", 0.1767, 0.6091, 0.6236], ["S", "4e", 0.221, 0.037, 0.3774], ["S", "4e", 0.2708, 0.1126, 0.1067], ["S", "4e", 0.3274, 0.2436, 0.8631], ["S", "4e", 0.3339, 0.0255, 0.7989], ["S", "4e", 0.4211, 0.6684, 0.902]]}}, "values": {"volume_Å3_per_atom": 31.77, "density_g_per_cm3": 2.38, "formation_energy_eV_per_atom": -0.336, "band_gap_eV": 2.26, "least_direct_gap_eV": 2.26, "magnetic_order": "none"}, "measured": ["Measured at an unlisted temperature: a = 6.720 Å, b = 16.101 Å, c = 11.436 Å and β = 90.88° (Dittmar and Schäfer, Acta Crystallographica B 31, 2060, 1975; COD 2106673). The relaxed volume is 23.3% larger. In the measured cell, the relaxed fractional coordinates put the farthest atom 0.37 Å from its measured place."], "notes_on_the_results": {"notes": ["Relaxed GeS₂: space group P2_1/c, 48 atoms in the primitive cell, 31.77 Å³ per atom, 2.38 g/cm³", "Neighbours: Ge1, Ge2, Ge3 and Ge4 have 4 S at 2.24 to 2.26 Å [GeS₄ tetrahedron, angles 98 to 116°]. S1, S2, S3, S4, S5, S6, S7 and S8 have 2 Ge at 2.24 to 2.26 Å (82 to 102° apart). The shortest Ge–Ge distance is 2.95 Å.", "The strongest bonds, judged by their lengths, form layers, and the shortest contact between those is S–S at 4.06 Å.", "DFT ends in this structure both from the starting structure and from a learned potential's guess.", "Formation energy: −0.336 eV per atom, from Ge (space group Fd-3m) and orthorhombic S₈ (space group Fddd).", "Magnetism: no moments survive from a start with parallel spins.", "Band gap (PBE): 2.26 eV, direct, at Γ. The valence bands are as high at the zone-boundary point k = (0, 0, 0.5), to within 0.01 eV. Here k is in the reciprocal axes of the conventional cell."], "on_the_method": {"caveats": ["Its layers, chains or molecules are all but unbound in this functional, so its volume probably depends on where the relaxation stopped."]}}, "run_times": {"this_calculation": ["The learned potential PET-MAD, first guess at the structure, which DFT may not use (48 atoms): 14 s on 4 vCPUs (Intel Xeon).", "VASP, PBE single point, 2 runs (48 atoms, spin-polarised, light settings): 3.2 min (4 k-points) and 3.7 min (6 k-points) on 32 vCPUs (Intel Xeon).", "The learned potential PET-OMat, finite-difference Hessian to precondition DFT's relaxation, 6 runs (48 atoms): 15 to 25 s each on 4 vCPUs (AMD EPYC), summing to 2.0 min.", "VASP, PBE relaxation, 6 runs (48 atoms): from 6.2 min (4 k-points, 2 steps) to 34 min (4 k-points, 10 steps) on 32 vCPUs, summing to 2.3 h.", "VASP, PBE single point with band energies (48 atoms, 8 k-points, bands at 37 k-points): 17 min on 32 vCPUs (AMD EPYC).", "Together these used 86 vCPU-hours."]}}